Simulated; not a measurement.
{"formula": "Ca3CoGa3", "space_group": "C2/m", "property": "electric field gradients and quadrupole couplings", "method": {"name": "r²SCAN", "program": "dft", "known_error": "In our tests on 74 crystals, none a known magnet or with a U, 83 quadrupole couplings lay typically 10% from the measured ones, but small ones can be far off, and in four salts with nearly degenerate d orbitals Fe's Mössbauer splittings were mostly 1.6 to 3 times too large."}, "notes": ["The gradients are for atoms at rest. Vzz is the tensor's principal value of largest size. A coupling is the size of eQVzz/h, for the isotope's tabulated quadrupole moment Q (Stone, IAEA, INDC(NDS)-0833, 2021). A site's number counts its element's sites in the structure's order.", "The gradients are those of the magnetic state, whose order, uneven filling of the orbitals or slight distortion can give a site a gradient or an asymmetry that the structure's symmetry forbids. Where it makes a site's atoms differ, the largest is given. An NQR line leaves out the hyperfine field of that order, which would split it.", "The remaining notes are on the crystal's structure and ground state.", "r²SCAN puts the magnetic metals Cr, Fe and Co too low in energy beside many of their compounds, so one that has been made can seem unstable, most of all where that element is among its competing phases.", "r²SCAN can give a metal moments that are too large, or that the real one lacks, and can choose the wrong order."], "caution": "Some of these results are doubtful; see the notes after them.", "structure": {"cell": {"a": 10.84, "b": 4.411, "c": 14.612, "beta": 111.88}, "sites": [["Ca", "4i", 0.0275, 0, 0.3866], ["Ca", "4i", 0.1017, 0, 0.9229], ["Ca", "4i", 0.2573, 0, 0.2309], ["Co", "4i", 0.2614, 0, 0.5898], ["Ga", "4i", 0.3419, 0, 0.453], ["Ga", "4i", 0.394, 0, 0.9204], ["Ga", "4i", 0.4324, 0, 0.7546]], "relaxed_in": "r²SCAN", "starting_structure": "a calculated one from the Alexandria database"}, "values": {"sites": {"Ca1": {"Vzz_1e21_V_per_m2": 0.94, "asymmetry": 0.75, "isotope": "43Ca", "quadrupole_coupling_size_MHz": 0.926, "highest_NQR_line_MHz": 0.186}, "Ca2": {"Vzz_1e21_V_per_m2": -0.71, "asymmetry": 0.83, "isotope": "43Ca", "quadrupole_coupling_size_MHz": 0.699, "highest_NQR_line_MHz": 0.139}, "Ca3": {"Vzz_1e21_V_per_m2": -1.09, "asymmetry": 0.75, "isotope": "43Ca", "quadrupole_coupling_size_MHz": 1.07, "highest_NQR_line_MHz": 0.216}, "Co": {"Vzz_1e21_V_per_m2": -3.14, "asymmetry": 0.79, "isotope": "59Co", "quadrupole_coupling_size_MHz": 31.9, "highest_NQR_line_MHz": 6.39}, "Ga1": {"Vzz_1e21_V_per_m2": 6.76, "asymmetry": 0.94, "Vzz_axis": "at 65° to its shortest bond (to Co)", "isotope": "69Ga", "quadrupole_coupling_size_MHz": 28.0, "highest_NQR_line_MHz": 15.9}, "Ga2": {"Vzz_1e21_V_per_m2": -0.94, "asymmetry": 0.14, "Vzz_axis": "at 16° to its shortest bond (to Ga)", "isotope": "69Ga", "quadrupole_coupling_size_MHz": 3.9, "highest_NQR_line_MHz": 1.96}, "Ga3": {"Vzz_1e21_V_per_m2": -4.99, "asymmetry": 0.33, "Vzz_axis": "at 22° to its shortest bond (to Co)", "isotope": "69Ga", "quadrupole_coupling_size_MHz": 20.6, "highest_NQR_line_MHz": 10.5}}}, "ground_state": {"method": "r²SCAN", "program": "dft", "energy_above_hull_meV_per_atom": 72, "magnetic_order": "antiferromagnetic"}, "notes_on_the_results": {"notes": ["By Löwdin's projections, Ga1's p orbital along the axis of Vzz holds 0.77 electrons, and the two across it 0.89 each on average; Ga2's p orbital along the axis of Vzz holds 0.80 electrons, and the two across it 0.91 each on average; Ga3's p orbital along the axis of Vzz holds 0.87 electrons, and the two across it 0.90 each on average. These counts move charge from anions to cations, so they compare only between sites with like neighbours, and to about 0.03 electron. In our tests an imbalance of under 0.2 electron followed the gradient poorly.", "At Ca1, Ca2, Ca3 and Co, a coarser mesh of k-points may change the gradient by up to a quarter, or by 0.04 × 10²¹ V/m² where it is small.", "Where the asymmetry is near 1, Vzz's sign and axis say little.", "The remaining notes are on the crystal's structure and ground state.", "In its magnetic order, a distortion shifts atoms by up to 0.02 Å, which is averaged out in the structure that is given."]}, "run_times": {"this_property": ["r²SCAN single point with electric field gradients, 2 runs (28 atoms, spin-polarised): 5.2 min (105 k-points) and 7.0 min (162 k-points) on 16 vCPUs (AMD EPYC).", "r²SCAN single point (28 atoms, 162 k-points, spin-polarised): 8.5 min on 16 vCPUs (AMD EPYC).", "Together these used 5.5 vCPU-hours."]}}